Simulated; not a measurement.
{"formula": "Sc6CBi2", "space_group": "Fm-3m", "property": "magnetic ordering temperature, exchange couplings and magnons", "method": {"name": "r²SCAN linear response, with a classical Monte Carlo", "program": "The DFT code and UppASD 6.0.2"}, "notes": ["The spins are turned slightly, with all the electrons free to relax, and the energy is mapped on E = −Σ J e·e over pairs of unit vectors, so a positive J favours parallel spins.", "The Curie–Weiss temperature is much rougher than an ordering temperature, and can have the wrong sign where couplings compete.", "A coupling's neighbours are the number of such pairs that an atom of its first site has, on average.", "The values leave out spin–orbit coupling.", "The remaining notes are on the crystal's structure and ground state.", "r²SCAN can give a metal moments that are too large, or that the real one lacks, and can choose the wrong order."], "caution": "Some of these results are doubtful; see the notes after them.", "values": {"curie_temperature_K": 329, "mean_field_temperature_K": 496, "curie_weiss_temperature_K": 496, "model_keeps_the_order": true, "magnon_bandwidth_meV": 568, "mean_spins_with_what_they_induce_μB": {"Sc": 0.73}, "chief_couplings": [{"pair": "Sc–Sc", "distance_Å": 3.22, "neighbours": 4, "J_meV": 12.2}, {"pair": "Sc–Sc", "distance_Å": 3.25, "neighbours": 4, "J_meV": 21.4}, {"pair": "Sc–Sc", "distance_Å": 4.55, "neighbours": 1, "J_meV": 4.9}, {"pair": "Sc–Sc", "distance_Å": 4.57, "neighbours": 4, "J_meV": -3.9}, {"pair": "Sc–Sc", "distance_Å": 4.59, "neighbours": 1, "J_meV": -2.5}, {"pair": "Sc–Sc", "distance_Å": 5.6, "neighbours": 16, "J_meV": 1.4}, {"pair": "Sc–Sc", "distance_Å": 6.46, "neighbours": 8, "J_meV": 0.9}, {"pair": "Sc–Sc", "distance_Å": 6.46, "neighbours": 4, "J_meV": 0.3}]}, "structure": {"cell": {"a": 9.143}, "sites": [["Sc", "24e", 0.2488, 0, 0], ["C", "4a", 0, 0, 0], ["Bi", "8c", 0.25, 0.25, 0.25]], "relaxed_in": "r²SCAN", "starting_structure": "a calculated one from the Alexandria database"}, "ground_state": {"method": "r²SCAN", "program": "dft", "energy_above_hull_meV_per_atom": 68, "magnetic_order": "ferromagnetic"}, "notes_on_the_results": {"notes": ["In this calculation it is a metal. The moment on Bi (0.14 μB) counts as induced, and not as a spin. Induced moments are by Hirshfeld's partitioning.", "All of one atom's couplings add up to: Sc +128 meV. The model fades them out between 12 and 24 Å, and each sum is of the faded ones, though the chief couplings are given whole.", "In the model this order is stable against every small turn, so no spiral, canting or other order lies lower.", "Moments this small change their size as they turn, which the model leaves out, so the temperatures may be wrong by a factor of two or more. Couplings that oppose this order cancel 35% of those that favour it. The Monte Carlo's figure is sensitive to errors in that share.", "The magnons are from linear spin-wave theory without anisotropy, and the stiffness D of ħω = Dq² is 444 meV Å². That is an exchange stiffness A of 4.1 pJ/m. But the long waves depend too much on distant couplings for that to be given as a value. The higher magnons would be broadened by the electrons' spin flips. The model holds these small moments at a fixed size, so its magnons may be far off.", "The response is on a k-mesh of 512 points, with a smearing of 0.1 eV.", "A metal's distant couplings converge slowly. In our test on 142 metals of up to 16 atoms, by the force theorem, a k-mesh 1.5 times as fine, with the couplings faded out by 36 Å, changed the mean-field temperature by a median 1%. It changed those stiffnesses and magnon speeds that we would give as values by a median 3%, and one in ten by over 14%, and it reversed the order's stability against small turns in 9 of the metals."]}, "run_times": {"this_property": ["r²SCAN single point (9 atoms, 5×5×5 k-mesh, spin-polarised, light settings): 8 s on 4 vCPUs (AMD EPYC).", "r²SCAN single point with exchange couplings (9 atoms, 8×8×8 k-mesh, spin-polarised): 17 min on 8 vCPUs (Intel Xeon).", "UppASD, classical Heisenberg Monte Carlo temperature scan with the model's ground state and spin waves (6 spins and 5,598 couplings per cell, supercells of some thousands of spins): 7.8 min on 4 vCPUs (AMD EPYC).", "Together these used 2.7 vCPU-hours."]}}